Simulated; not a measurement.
{"material": "amorphous SiO₂/largely crystalline HfO₂ with an oxide layer of 50% Mg and 50% V, at 3.6×10¹⁴ cations/cm²", "family": "thinner and thicker dipole layers between amorphous silica and largely crystalline hafnia", "design": {"dopant": "V", "codopant": "Mg", "share": 50, "cations": 4}, "added_cations_1e14_per_cm2": {"Mg": 1.81, "V": 1.81}, "method": "Learned potentials made this structure. NEP89 quenched the two films, and PET-MAD relaxed them, and then, with every mass set to 25 u, melted the middle of the stack at 5000 K, held it at 3200 K for 4.5 ps, cooled it to 1400 K in 9 ps and then to 100 K, and relaxed it. r²SCAN at 500 eV (PAW, Γ point, dipole correction) then relaxed it for up to 12 steps, towards 0.12 eV/Å. Atoms tagged 0 stayed where the potentials put them, and those tagged 2 moved as one body. The undoped stacks' and crystalline oxides' values were calculated beforehand in the DFT code, with the same PAW files. A threshold shift is the vacuum step of a blank, which is the same stack with a layer of HfO₂, less this stack's. The blank's layer has as many cations as this one. What HSE06 adds to the blank is taken from a blank with eight. No cell was tested for whether bonds still join the silica to the hafnia.", "check_against_measurements": "At this dose the method failed its check. With La, Al and Y, mean shifts from the blank were 0.165 V off, where predicting no shift gives 0.166, though the three came out in the measured order. From the stack with no layer, which wasn't the check's zero, they were 0.05 V off. The measured values were interpolated or scaled from other doses, and the other elements and quantities are unchecked at this one. Measured with Mg alone, in other stacks: −0.2 V (Ritzenthaler et al., ICICDT 2015) and −0.5 V (Sato et al., VLSI Symposium 2008), both at unknown doses. No measured shift was compared for V.", "limits": "There is no silicon channel, gate metal or fixed charge, and the layer was put at the interface by hand. The potentials have no explicit long-range electrostatics. PET-MAD's energies favour large dipoles more than r²SCAN's do, so it probably exaggerates differences between layers. The slab's free faces can set its gap. The melt's height is fixed by an assumed volume for each oxide, which the added thickness mostly repeats.", "note": "This is one small glass. Its step scatters from glass to glass by 0.6 to 1.2 V, depending on the layer, so only the mean of many is a prediction. A state's shares are as the DFT code divides it among the atoms, and another division would give other shares.", "zero_of_the_shifts": "The blank only adds HfO₂ to HfO₂, which should shift nothing, yet its vacuum step lies 0.21 ± 0.05 V from that of the stack with no layer, for an unknown cause. So the zero of these shifts is unsure by about that much, and those from the blank were mostly more negative than the measured ones. This layer's mean shift is negative from the blank and positive from the stack with no layer, so the calculation doesn't show which way it moves a threshold.", "threshold_shift_of_all_cells_V": {"mean": -0.188, "standard_error": 0.069, "cells": 125, "mean_from_the_stack_with_no_layer": 0.022}, "r2SCAN": {"vacuum_step_hafnia_less_silica_eV": -0.813, "slab_gap_eV": 2.325, "highest_filled_state_shares": {"Si": 0.0, "O": 0.94, "Hf": 0.05, "V": 0.0, "Mg": 0.01}, "lowest_empty_state_shares": {"Si": 0.0, "O": 0.22, "Hf": 0.03, "V": 0.75, "Mg": 0.0}, "threshold_shift_V": -0.368, "largest_force_left_eV_per_angstrom": 0.071, "dopants": {"Mg": {"effective_coordination_number": 3.89, "oxygen_bond_angstrom": 2.022, "share_of_its_oxygens_on_Si": 0.38, "share_of_its_oxygens_on_Hf": 0.62}, "V": {"effective_coordination_number": 3.94, "oxygen_bond_angstrom": 1.734, "share_of_its_oxygens_on_Si": 0.0, "share_of_its_oxygens_on_Hf": 0.89}}, "Si_O_Si_bridges": 41, "oxygens_on_one_Si": 14, "O_O_bonds": 0}, "structure_from_the_learned_potentials": {"cell_angstrom": [10.5, 10.5, 28.0], "elements": "Si Si O O O Si O Si Si O O Si O O Si O O O O O O Si O O Si Si Si Si O O O Si O O O O Si O Si O O O O O Si O O O Si O O Si O Si O O Si O O O Si O Si O O O O O Si O Si O O O O Hf O Hf O Hf O O Hf O Hf Hf O O Hf O O O Hf O Hf O Hf O O O Hf O Hf O Hf Hf O Hf O O O O O O O O O O O O Hf O O O O Hf Hf O O Hf O O O Hf Hf Hf O Hf O O Hf O O O O O O V Mg O V O Mg O O", "tags": "01101100010001111011011010111101100111011111110010010011101000001100010021211111222212222112121221111122111221211121212122121212122221222111221111111111111", "positions_angstrom": [[5.265, 9.789, 6.396], [7.582, 5.747, 9.442], [0.416, 1.989, 16.481], [4.364, 3.748, 6.8], [8.572, 5.085, 10.562], [1.336, 5.978, 12.463], [2.082, 4.79, 7.451], [4.171, 7.804, 8.409], [0.012, 1.104, 7.122], [4.304, 0.949, 12.239], [4.382, 6.175, 8.128], [0.307, 8.926, 6.131], [2.952, 1.602, 7.605], [1.564, 1.361, 11.856], [8.756, 9.39, 11.254], [5.74, 5.336, 15.266], [6.202, 7.716, 14.28], [5.263, 8.869, 7.773], [9.875, 2.758, 11.139], [2.598, 9.448, 11.892], [6.665, 4.502, 8.921], [3.323, 8.115, 11.404], [1.779, 2.928, 9.345], [0.81, 10.486, 6.234], [1.052, 2.05, 14.918], [8.231, 9.89, 6.368], [9.372, 7.427, 13.814], [4.603, 8.096, 14.094], [10.445, 2.051, 13.693], [0.215, 4.49, 17.06], [0.596, 0.721, 8.62], [6.894, 6.429, 15.141], [7.556, 6.957, 16.521], [3.448, 6.298, 5.76], [4.139, 8.991, 5.469], [4.699, 7.978, 12.374], [2.93, 0.52, 11.58], [6.328, 2.906, 11.284], [2.056, 1.378, 8.938], [2.284, 6.933, 11.553], [9.389, 8.415, 15.039], [9.291, 8.551, 9.943], [6.755, 6.904, 10.213], [6.14, 5.474, 12.394], [9.989, 4.279, 10.52], [8.369, 2.263, 15.603], [1.498, 8.148, 5.34], [10.365, 4.466, 8.927], [10.486, 1.576, 12.111], [6.758, 9.815, 5.709], [2.825, 8.132, 7.55], [5.718, 3.507, 9.801], [8.307, 6.558, 8.22], [2.994, 7.885, 5.943], [3.992, 8.127, 9.955], [2.993, 0.562, 9.939], [5.338, 4.1, 12.1], [8.932, 0.849, 6.759], [9.657, 0.177, 11.721], [9.318, 9.075, 5.442], [3.603, 5.219, 7.02], [0.397, 2.699, 7.012], [4.455, 2.186, 7.407], [5.073, 0.924, 6.57], [4.555, 4.31, 10.637], [0.52, 5.089, 11.414], [5.297, 2.321, 8.806], [10.45, 8.149, 7.549], [1.056, 3.74, 8.121], [2.248, 5.091, 13.374], [9.045, 8.014, 8.379], [8.076, 9.159, 7.801], [2.02, 5.64, 22.6], [1.917, 7.103, 19.068], [9.016, 5.64, 22.597], [6.722, 7.32, 12.103], [7.386, 0.574, 13.673], [2.051, 3.376, 17.316], [0.426, 9.648, 17.11], [7.222, 0.358, 18.573], [9.009, 2.83, 22.656], [2.015, 0.389, 22.606], [0.267, 1.681, 22.234], [0.271, 0.428, 20.651], [9.085, 3.297, 17.262], [9.023, 9.519, 21.137], [9.021, 0.391, 22.608], [0.266, 3.154, 20.848], [3.768, 6.93, 22.233], [7.696, 10.195, 16.604], [5.53, 9.869, 19.041], [5.518, 8.079, 22.66], [7.165, 5.866, 18.464], [5.514, 0.389, 22.593], [3.665, 4.934, 14.738], [7.276, 0.422, 20.65], [2.019, 4.267, 21.129], [8.934, 7.006, 18.578], [8.728, 8.138, 12.424], [1.973, 1.78, 18.647], [3.984, 0.833, 18.551], [5.858, 1.782, 18.391], [9.013, 4.265, 21.131], [7.254, 5.676, 20.65], [0.179, 5.849, 18.585], [3.866, 6.076, 18.535], [3.807, 2.323, 16.964], [5.511, 4.269, 21.133], [2.02, 2.832, 22.657], [5.565, 7.03, 18.47], [2.018, 8.082, 22.659], [0.444, 7.266, 17.092], [3.456, 4.935, 16.822], [5.362, 4.565, 18.945], [7.272, 8.4, 20.848], [3.208, 7.754, 17.12], [5.513, 5.638, 22.611], [9.014, 9.673, 18.918], [3.756, 0.42, 20.645], [2.056, 3.343, 15.181], [5.519, 9.511, 21.13], [5.511, 2.83, 22.657], [2.006, 4.568, 18.989], [3.769, 8.396, 20.84], [2.045, 0.812, 14.689], [3.763, 1.68, 22.226], [0.323, 0.586, 18.471], [3.765, 3.144, 20.832], [3.68, 10.265, 16.966], [7.267, 6.929, 22.235], [0.271, 8.4, 20.838], [0.272, 5.677, 20.646], [7.261, 3.15, 20.838], [9.173, 8.444, 17.067], [0.271, 6.933, 22.228], [2.02, 9.518, 21.131], [3.772, 5.673, 20.649], [3.896, 0.769, 15.355], [5.802, 1.633, 15.517], [4.584, 3.648, 13.417], [7.264, 1.683, 22.229], [9.023, 8.08, 22.66], [3.626, 6.959, 14.556], [9.033, 1.697, 18.441], [9.084, 4.484, 19.037], [2.017, 9.711, 19.011], [0.278, 6.832, 13.36], [7.357, 0.961, 15.284], [6.222, 0.799, 12.04], [8.156, 6.295, 14.011], [1.823, 8.308, 17.786], [7.15, 9.626, 11.294], [5.552, 3.374, 17.274], [7.342, 4.262, 17.176], [4.443, 9.612, 14.451]]}, "structure_after_r2SCAN": {"cell_angstrom": [10.5, 10.5, 28.0], "elements": "Si Si O O O Si O Si Si O O Si O O Si O O O O O O Si O O Si Si Si Si O O O Si O O O O Si O Si O O O O O Si O O O Si O O Si O Si O O Si O O O Si O Si O O O O O Si O Si O O O O Hf O Hf O Hf O O Hf O Hf Hf O O Hf O O O Hf O Hf O Hf O O O Hf O Hf O Hf Hf O Hf O O O O O O O O O O O O Hf O O O O Hf Hf O O Hf O O O Hf Hf Hf O Hf O O Hf O O O O O O V Mg O V O Mg O O", "tags": "01101100010001111011011010111101100111011111110010010011101000001100010021211111222212222112121221111122111221211121212122121212122221222111221111111111111", "positions_angstrom": [[5.265, 9.789, 6.396], [7.566, 5.756, 9.43], [0.356, 1.903, 16.384], [4.364, 3.748, 6.8], [8.552, 5.101, 10.554], [1.305, 5.943, 12.425], [2.082, 4.79, 7.451], [4.171, 7.804, 8.409], [0.012, 1.104, 7.122], [4.236, 0.946, 12.251], [4.382, 6.175, 8.128], [0.307, 8.926, 6.131], [2.952, 1.602, 7.605], [1.494, 1.338, 11.771], [8.704, 9.358, 11.232], [5.688, 5.286, 15.2], [6.153, 7.682, 14.244], [5.263, 8.869, 7.773], [9.802, 2.726, 11.064], [2.548, 9.435, 11.87], [6.665, 4.502, 8.921], [3.266, 8.098, 11.383], [1.784, 2.927, 9.338], [0.81, 10.486, 6.234], [0.985, 1.983, 14.827], [8.231, 9.89, 6.368], [9.328, 7.374, 13.765], [4.552, 8.063, 14.064], [10.372, 2.023, 13.612], [0.136, 4.4, 16.965], [0.596, 0.721, 8.62], [6.838, 6.378, 15.074], [7.499, 6.88, 16.454], [3.448, 6.298, 5.76], [4.139, 8.991, 5.469], [4.635, 7.924, 12.348], [2.878, 0.506, 11.562], [6.311, 2.884, 11.271], [2.056, 1.378, 8.938], [2.196, 6.939, 11.5], [9.327, 8.361, 14.985], [9.278, 8.526, 9.936], [6.708, 6.899, 10.181], [6.091, 5.44, 12.364], [9.948, 4.26, 10.5], [8.313, 2.157, 15.513], [1.498, 8.148, 5.34], [10.365, 4.466, 8.927], [10.419, 1.55, 12.038], [6.758, 9.815, 5.709], [2.825, 8.132, 7.55], [5.718, 3.504, 9.796], [8.307, 6.558, 8.22], [2.994, 7.885, 5.943], [3.958, 8.129, 9.946], [2.997, 0.554, 9.927], [5.303, 4.055, 12.087], [8.932, 0.849, 6.759], [9.594, 0.153, 11.669], [9.318, 9.075, 5.442], [3.603, 5.219, 7.02], [0.397, 2.699, 7.012], [4.455, 2.186, 7.407], [5.073, 0.924, 6.57], [4.533, 4.283, 10.618], [0.489, 5.021, 11.413], [5.297, 2.321, 8.806], [10.45, 8.149, 7.549], [1.056, 3.74, 8.121], [2.272, 5.068, 13.287], [9.045, 8.014, 8.379], [8.076, 9.159, 7.801], [1.931, 5.546, 22.504], [1.834, 7.014, 18.997], [8.926, 5.546, 22.501], [6.678, 7.283, 12.08], [7.336, 0.467, 13.596], [1.972, 3.289, 17.232], [0.347, 9.555, 17.035], [7.128, 0.268, 18.484], [8.92, 2.736, 22.56], [1.925, 0.295, 22.51], [0.178, 1.587, 22.138], [0.182, 0.334, 20.555], [9.005, 3.209, 17.164], [8.933, 9.424, 21.041], [8.931, 0.297, 22.512], [0.177, 3.06, 20.752], [3.679, 6.835, 22.136], [7.601, 10.109, 16.513], [5.44, 9.779, 18.938], [5.428, 7.985, 22.564], [7.083, 5.772, 18.375], [5.424, 0.295, 22.497], [3.629, 4.894, 14.692], [7.186, 0.328, 20.554], [1.929, 4.173, 21.033], [8.856, 6.915, 18.512], [8.698, 8.098, 12.383], [1.888, 1.691, 18.548], [3.903, 0.739, 18.45], [5.78, 1.694, 18.299], [8.924, 4.171, 21.035], [7.164, 5.582, 20.554], [0.095, 5.754, 18.493], [3.783, 5.993, 18.457], [3.74, 2.261, 16.875], [5.422, 4.175, 21.037], [1.931, 2.737, 22.561], [5.485, 6.936, 18.367], [1.929, 7.988, 22.562], [0.366, 7.168, 17.005], [3.369, 4.868, 16.752], [5.276, 4.478, 18.845], [7.183, 8.306, 20.752], [3.122, 7.693, 17.046], [5.424, 5.543, 22.515], [8.921, 9.587, 18.824], [3.666, 0.326, 20.549], [1.997, 3.269, 15.084], [5.429, 9.417, 21.033], [5.421, 2.736, 22.561], [1.921, 4.475, 18.896], [3.68, 8.302, 20.744], [1.961, 0.737, 14.57], [3.674, 1.586, 22.13], [0.238, 0.5, 18.385], [3.676, 3.05, 20.736], [3.604, 10.216, 16.842], [7.178, 6.835, 22.138], [0.182, 8.306, 20.742], [0.183, 5.583, 20.549], [7.171, 3.056, 20.742], [9.095, 8.356, 17.012], [0.181, 6.839, 22.132], [1.93, 9.423, 21.035], [3.683, 5.579, 20.552], [3.814, 0.75, 15.251], [5.745, 1.566, 15.426], [4.559, 3.582, 13.4], [7.174, 1.589, 22.132], [8.934, 7.985, 22.564], [3.588, 6.923, 14.539], [8.951, 1.608, 18.333], [9.003, 4.388, 18.938], [1.946, 9.622, 18.91], [0.236, 6.757, 13.346], [7.286, 0.867, 15.202], [6.155, 0.746, 12.006], [8.095, 6.253, 13.936], [1.73, 8.215, 17.714], [7.097, 9.572, 11.259], [5.485, 3.286, 17.197], [7.268, 4.173, 17.079], [4.412, 9.587, 14.372]]}, "run_times": ["melt and quench of 2 cells with the learned potential PET-MAD, 64 runs (155 atoms): 1,816 to 5,618 s each on 4 vCPUs (AMD EPYC, Intel Xeon).", "r²SCAN relaxation, 128 runs (155 atoms): 90 to 798 s each on 16 vCPUs (AMD EPYC, Intel Xeon).", "HSE06 single point, 4 runs (155 atoms): 434 to 780 s each on 16 vCPUs (AMD EPYC)."]}